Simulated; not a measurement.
{"formula": "Cs2Rh2NpS6", "space_group": "C2/m", "property": "orbital make-up of the electronic states", "method": {"name": "r²SCAN+rVV10, with Löwdin's projections of the states", "program": "our DFT code", "known_error": "In our tests on 61 crystals, our DFT code and VASP agreed within 0.05 eV on a centre and 1 point on a share nine times in ten, but another choice of orbitals often changes a share by 10 to 60% of itself, and typically moves a centre by 0.1 eV, or by 0.3 for an early metal's d and 0.7 for a metal's p."}, "notes": ["Our DFT code projects the states on free atoms' orbitals, made orthogonal by Löwdin's method, and our own script averages over energy, so counts and shares are approximate.", "A shell's centre is the mean energy of the middle 80% of its filled states, over all its element's atoms, and its marks are the means around their 10% and 90% points. Its count includes its share of the bonds, so a formally empty shell has one too.", "Energies are from the valence-band top, and states are counted down to −12 eV, or −17 for Cs 5p, Np 6d and S 3p. A shell may have gaps between its marks, so its centre is a mean and needn't be a level. Weight in a distant band can pull a mark far out, and the centre too.", "In reality the 5f states of Np are much changed by spin–orbit coupling and by correlation, which are left out, so their figures are only a rough guide.", "The shares of the highest filled and the lowest empty state are means over any states that are degenerate with them. Those within 0.3 eV can differ, since a flatter band nearby can outweigh that state.", "The rest of the states lies in shells that aren't named, such as most elements' outer s, or in no orbital, as between the atoms. Most metals' empty p shells aren't projected on, so their neighbours' counts and shares take in part of that weight.", "The empty d shell of Cs isn't projected on, so the other atoms' shares take in part of that weight.", "The d shell of Np is wide enough to take in part of the neighbours' states, so its weight in the filled states can be too high.", "These states are calculated without spin–orbit coupling, which would split Cs 5p.", "The remaining notes are on the crystal's structure and ground state.", "A partly filled 5f shell has several states in r²SCAN, and a calculation can end in one that is up to 0.1 eV per atom above the lowest, with another gap and another ranking of the magnetic orders.", "The ground state's moments on neptunium are the spins alone, without the orbital moments that spin–orbit coupling brings. The real moments on neptunium, and their order, may be quite different, or they may vanish.", "r²SCAN puts the filled 5f levels of neptunium too high and the empty ones too low, so the real gap may be much wider than r²SCAN's.", "r²SCAN+rVV10 can choose the wrong magnetic order, or give one to a crystal that really has none."], "caution": "The crystal's structure or ground state is in some doubt; see the notes after the results.", "values": {"filled_shells": {"Cs 5p": {"electrons_per_atom": 6.0, "centre_eV": -9.21, "lower_mark_eV": -10.1, "upper_mark_eV": -8.4}, "Rh 4d": {"electrons_per_atom": 7.8, "centre_eV": -2.6, "lower_mark_eV": -4.7, "upper_mark_eV": -0.6}, "Np 6d": {"electrons_per_atom": 2.3, "centre_eV": null, "lower_mark_eV": null, "upper_mark_eV": -1.3}, "Np 5f": {"electrons_per_atom": 4.0, "centre_eV": -0.49, "lower_mark_eV": -2.0, "upper_mark_eV": -0.1}, "S 3p": {"electrons_per_atom": 4.6, "centre_eV": -2.96, "lower_mark_eV": -4.9, "upper_mark_eV": -0.9}}, "shares_within_0.3_eV_of_the_valence_band_top_percent": {"Np 5f": 74, "S 3p": 15, "Rh 4d": 10, "the rest": 2}, "shares_within_0.3_eV_of_the_conduction_band_bottom_percent": {"Np 5f": 40, "Rh 4d": 26, "S 3p": 22, "Np 6d": 2, "the rest": 10}, "shares_of_the_highest_filled_state_percent": {"Np 5f": 64, "S 3p": 21, "Rh 4d": 13, "the rest": 2}, "shares_of_the_lowest_empty_state_percent": {"Np 5f": 40, "Rh 4d": 29, "S 3p": 17, "Np 6d": 2, "the rest": 12}}, "structure": {"cell": {"a": 6.204, "b": 10.936, "c": 8.379, "beta": 102.78}, "sites": [["Cs", "4g", 0, 0.1627, 0], ["Rh", "4h", 0, 0.3341, 0.5], ["Np", "2c", 0, 0, 0.5], ["S", "4i", 0.3203, 0, 0.3288], ["S", "8j", 0.2322, 0.1829, 0.6669]], "relaxed_in": "r²SCAN+rVV10", "starting_structure": "a calculated one from the Alexandria database"}, "ground_state": {"method": "r²SCAN+rVV10", "program": "our DFT code", "energy_above_hull_meV_per_atom": null, "magnetic_order": "antiferromagnetic", "kind_of_order_is_decided_in_this_method": false}, "notes_on_the_results": {"notes": ["Part of Np 6d lies far down, among the s bands, which pull its lower mark down to −12.9 eV, and can pull its centre too, which comes out at −5.04 eV, so neither is given as a value.", "The highest energy at which Cs 5p holds most of the states is −8.41 eV, and the next band begins 2.85 eV above that.", "The remaining notes are on the crystal's structure and ground state.", "The magnetic order is undecided, since the states that were compared may fill their orbitals differently.", "The gap can differ in other magnetic orders that lie close in energy.", "The f electrons can settle in several states here, and a plain start needn't reach the lowest. So after a first relaxation and search of the magnetic orders, our DFT code searched for it, on coarse settings and with no symmetry imposed. The r²SCAN+rVV10 structure and order were then found again, starting from that search's orbitals. A lower state may still exist, as in a larger cell. The crystal isn't compared with competing phases, since their orbitals weren't searched in that way. The ground state wasn't run with spin–orbit coupling."]}, "run_times": {"this_property": ["Our DFT code, r²SCAN+rVV10 single point with density of states (22 atoms, 60 k-points, 378-point k-mesh for the density of states, spin-polarised): 11 min on 16 vCPUs (Intel Xeon)."]}}